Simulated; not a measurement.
{"reaction": "[Cu(C₃H₄N₂)₂]⁺ + C₃H₄N₂ ⇌ [Cu(C₃H₄N₂)₃]⁺", "what": "Binding of C₃H₄N₂, to give Cu(I) with 3 × imidazole, at a net charge of +1", "ligand": {"name": "imidazole", "as_a_neutral_molecule": "C₃H₄N₂", "SMILES_without_its_movable_protons,_and_with_its_donors_numbered": "c1c[n-:1]c[n:2]1"}, "about": "An equilibrium in water at 25 °C and infinite dilution, of the sort that decides what wet etches, cleans and polishes dissolve and keep in solution. A complex here has one central atom, and is given in its lowest form found, with whatever number of bound waters that has. Ions and ligands are crossed to fill series, so many of these species would really precipitate, polymerise or react further, or form too slowly to be seen, and none of that is considered.", "series": ["Binding of C₃H₄N₂, to give M(I) with 3 × imidazole, at a net charge of +1", "Binding of L, with a charge of 0, to give Cu(I) with 3 × L, at a net charge of +1", "Binding of C₃H₄N₂, to give Cu(I) with n × imidazole, at a net charge of +1"], "method": {"solvent": "There are two models of the water, both inside a continuum. The fuller one gives each solute 12 explicit outer waters, beyond any that are bound to its centre. The other has no outer waters. The continuum has no hydrogen bonds, and hydrates small or highly charged ions too weakly, so without outer waters a reaction that neutralises charge is often too favourable by many powers of ten.", "structures": "The learned potential OrbMol-v2, with a cheap continuum and corrections from DFT, searched the number of bound waters, the donors, the protons' places, the shape and the conformation. The lowest forms were then relaxed in B3LYP-D4 by PySCF, in C-PCM water with SMD's radii, with def2-SVP on H to F, def2-TZVP on heavier atoms (less the main groups' f functions), and diffuse functions on N, chalcogens and halogens. They were ranked by their free energy in ωB97M-V, the main method, less 8 kJ/mol for each bound water, which is our estimate of its gain from outer waters. The lowest was given outer waters, as were any close second and any likely form with one or two more bound waters, which may last only among outer ones. The lowest of those was then taken, by that method and the potential's vibrations, or by DFT's own where those were in doubt. It's used in every method. The model with no outer waters uses the form from which that cluster was begun, which needn't be its own lowest. Except under its clusters, a species is described below as it is with no outer waters.", "outer_waters": "The learned potential searched about 250 arrangements of the outer waters on that form, and B3LYP-D4 relaxed the whole of the likeliest cluster in which the solute keeps its protons and ligands. Its vibrations are from one-sided differences of DFT's forces, less the potential's estimate of their anharmonic error. A solute X has the chemical potential of X(H₂O)₁₂, less that of (H₂O)₁₂ at a twelfth of the liquid's concentration. One minimum so stands for the liquid's many arrangements. Bound waters may come off as it relaxes, which leaves more than 12 outer ones, and those further ones are subtracted at water's own chemical potential. The solute's conformation isn't searched again among the waters, so it may keep an inner hydrogen bond that they would really open. A free ligand, or an ion with only water's ligands, usually has the mean of two or three independent searches. Any CCSD(T) value with outer waters is ωB97M-V's, plus what CCSD(T) changes in the reaction without them, in which each proton is for this counted as H₃O⁺ less H₂O. There is none if a species has another form among the waters.", "free_energies": "All methods share the terms for nuclear motion: a rigid rotor with B3LYP-D4's unscaled harmonic vibrations, from differences of its forces, with Grimme's free-rotor entropy for modes under about 100 cm⁻¹. Small imaginary wavenumbers, which waters' nearly free turns often give, count as real. The terms include the spin's multiplicity and the symmetry number, which for a complex and its clusters is that of its donors on the nearest ideal polyhedron, halved if it's chiral and its ligand isn't. A linear complex has the whole molecule's, if that is larger. Other forms, conformers and orbital degeneracy aren't counted. Solutes are at 1 mol/L, and water is the pure liquid.", "energies": "Final energies are single points by PySCF, in the def2-TZVPD basis with density fitting, in SMD's continuum of water at 25 °C, with SMD18's radii for Br and I and at least 2 Å for each metal. Elements past Kr have def2's scalar-relativistic core potentials, and there is no other relativity, no spin–orbit coupling and no counterpoise correction. The second continuum is C-PCM, with 1.2 times the van der Waals radii (1.32 Å for H, and at least 2.4 Å for metals) and no surface tensions. The values in a vacuum are on the same structures. There most ions with two or more negative charges don't bind their last electrons, which only the basis holds in.", "water": "With outer waters, a water molecule's chemical potential is the step from (H₂O)₁₂ to (H₂O)₁₃, by the means of about 16 searches of each. Without them, it's that of one molecule in the continuum, at 55.34 mol/L.", "properties": "Charges, spins and Wiberg's bond orders are of ωB97M-V's orbitals in SMD, in intrinsic atomic orbitals that are built on the free atoms' Hartree–Fock orbitals. The frontier levels are that calculation's too, where the lowest empty one is often a diffuse state, and the dipole is about the centre of mass.", "tests": "Of 464 species that were searched again with twice the starts, 13 came out over 14 kJ/mol lower with outer waters, which is 2.5 powers of ten in a constant, and 13 as much higher. The largest fall was 25 kJ/mol. Of 925 searches of outer waters on ions that had several, 1 ended over 25 kJ/mol above their middle one, or the lower of two. Such a stray is left out, but wouldn't be noticed in a complex with a ligand, which nearly always has only one. In 189 reactions with no outer waters, ωB97M-V/def2-QZVPPD was 2.9 kJ/mol from the main method on average (4.2% of their free energies' mean size). In 189 reactions with no outer waters, ωB97M-V by Psi4 was 0.9 kJ/mol from the main method on average (1.3% of their free energies' mean size).", "runs": "The runs below include those on rival forms, whose warnings needn't apply to the forms that are used."}, "results": [{"model": "with 12 outer waters", "equation": "[Cu(C₃H₄N₂)₂]⁺ + C₃H₄N₂ ⇌ [Cu(C₃H₄N₂)₃]⁺", "known_error": "Against 553 binding constants that were measured, or follow from measured constants, ωB97M-V's values with 12 outer waters were 2.5 powers of ten off on average (50% of their mean size), with a mean error of +1.8. The other methods' average misses were: PBE0-D3(BJ) 3.3, r²SCAN-D4 2.9, CCSD(T) 2.5 (on 131). Between like-charged cases that differ only in the ion or the ligand, the 2741 changes were off by 67% of their measured mean size, and 92% of the 1754 of a power of ten or more had the right sign. Within one oxidation state, the 2708 changes were off by 67% of their measured mean size, and 92% of the 1736 of a power of ten or more had the right sign. The check of ωB97M-V, whose marks were 2 powers of ten, 50% and 85%, was missed. For the 270 with a ligand that we class, like this one, as binding by one donor, the mean error was +0.3, with a standard deviation of 1.9. For the 8 with this case's charges, the mean error was +0.3, with a standard deviation of 1.5. For the 5 with this ion, the mean error was −1.1, with a standard deviation of 1.3. For the 24 with this ligand, the mean error was +1.0, with a standard deviation of 1.2.", "scatter": "Independent searches of one solute's outer waters scatter by about 6 kJ/mol, which here is a standard deviation of about 1.5 in the value.", "log₁₀ K of binding": {"ωB97M-V": 2.3, "PBE0-D3(BJ)": 0.9, "r²SCAN-D4": 1.8}, "agreement": "The 3 methods agree in sign, and span 1.4, or 61% of ωB97M-V's value. They share the structures and the model of the water, whose errors aren't in that spread."}, {"model": "with no outer waters", "equation": "[Cu(C₃H₄N₂)₂]⁺ + C₃H₄N₂ ⇌ [Cu(C₃H₄N₂)₃]⁺", "known_error": "Against 553 binding constants that were measured, or follow from measured constants, ωB97M-V's values with no outer waters were 9.3 powers of ten off on average (185% of their mean size), with a mean error of +9.3. The other methods' average misses were: PBE0-D3(BJ) 10.0, r²SCAN-D4 10.1, LC-ωPBE-D3(BJ) 10.4, CCSD(T) 9.1 (on 188). Between like-charged cases that differ only in the ion or the ligand, the 2741 changes were off by 121% of their measured mean size, and 93% of the 1754 of a power of ten or more had the right sign. Within one oxidation state, the 2708 changes were off by 120% of their measured mean size, and 93% of the 1736 of a power of ten or more had the right sign. The check of ωB97M-V, whose marks were 2 powers of ten, 50% and 85%, was missed. For the 270 with a ligand that we class, like this one, as binding by one donor, the mean error was +6.9, with a standard deviation of 5.1. For the 8 with this case's charges, the mean error was +3.2, with a standard deviation of 1.3. For the 5 with this ion, the mean error was +1.9, with a standard deviation of 2.8. For the 24 with this ligand, the mean error was +1.2, with a standard deviation of 1.1.", "log₁₀ K of binding": {"ωB97M-V": -1.6, "PBE0-D3(BJ)": -1.6, "r²SCAN-D4": -1.2, "LC-ωPBE-D3(BJ)": -0.8}, "agreement": "The 4 methods agree in sign, and span 0.8, or 50% of ωB97M-V's value. They share the structures and the model of the water, whose errors aren't in that spread.", "in_another_continuum": {"ωB97M-V in C-PCM": -0.5}}], "free_energy's_parts_kJ_per_mol": {"ωB97M-V energy in a vacuum": -77.6, "ωB97M-V SMD solvation": 40.5, "B3LYP-D4 nuclear motion, with spin and symmetry": 46.5, "total with no outer waters": 9.4, "ωB97M-V change to the model with outer waters": -22.6, "total with 12 outer waters": -13.3}, "species": [{"species": "[Cu(C₃H₄N₂)₂]⁺", "spin": "singlet", "coordination_number": 2, "shape": "linear", "bonds_to_the_centre": [{"donor": "ring N of C₃H₄N₂", "B3LYP-D4_lengths_Å": [1.889, 1.889], "ωB97M-V_bond_orders": [0.28, 0.28]}], "ωB97M-V_charges_e": {"Cu": 0.68, "C₃H₄N₂, on average": 0.16}, "the_ligands'_movable_protons_are_on": {"ring N": 2}, "most_positive_proton": {"on": "N", "ωB97M-V_charge_e": 0.377, "B3LYP-D4_bond_length_Å": 1.019}, "ωB97M-V_levels_eV": {"highest filled": -9.332, "lowest empty": 0.9}, "ωB97M-V_dipole_D": 2.74, "ωB97M-V_SMD_solvation_energy_kJ_per_mol": -196.4, "B3LYP-D4_zero_point_energy_kJ_per_mol": 385.9, "symmetry_number": 2, "searched": {"relaxations by the learned potential": 440, "constitutions ranked by DFT": 12, "forms that DFT began to relax": 8}, "other_forms": [{"form": "[Cu(C₃H₄N₂)₂(H₂O)]⁺", "spin": "singlet", "shape": "T-shaped", "donors": {"ring N of C₃H₄N₂": 2, "H₂O": 1}, "the_ligands'_movable_protons_are_on": {"ring N": 2}, "free_energy_above_it_with_no_outer_waters_kJ_per_mol": {"ωB97M-V": 11.2, "PBE0-D3(BJ)": 12.8, "r²SCAN-D4": 7.4, "LC-ωPBE-D3(BJ)": 14.1}}], "forms_compared_with_outer_waters": {"about": "Each is from its own search, and as DFT left it. Their free energies are by ωB97M-V and the learned potential's vibrations, and are unsure by about 10 kJ/mol. ", "forms": [{"form": "[Cu(C₃H₄N₂)₂]⁺", "spin": "singlet", "shape": "linear", "donors": {"ring N of C₃H₄N₂": 2}, "the_ligands'_movable_protons_are_on": {"ring N": 2}, "free_energy_kJ_per_mol": 0}, {"form": "[Cu(C₃H₄N₂)₂(H₂O)]⁺", "spin": "singlet", "shape": "T-shaped", "donors": {"ring N of C₃H₄N₂": 2, "H₂O": 1}, "the_ligands'_movable_protons_are_on": {"ring N": 2}, "free_energy_kJ_per_mol": 1}]}, "its_clusters_with_outer_waters": [{"hydrogen_bonds_given_to_the_outer_waters": 2, "hydrogen_bonds_taken_from_them": 0, "ωB97M-V_charge_on_them_e": 0.14, "B3LYP-D4_bonds_to_the_centre_Å": {"ring N of C₃H₄N₂": [1.887, 1.89]}, "ωB97M-V_chemical_potential_less_that_with_no_outer_waters_kJ_per_mol": 7.4}]}, {"species": "C₃H₄N₂", "spin": "singlet", "the_ligands'_movable_protons_are_on": {"ring N": 1}, "most_positive_proton": {"on": "N", "ωB97M-V_charge_e": 0.364, "B3LYP-D4_bond_length_Å": 1.018}, "ωB97M-V_most_negative_donor's_charge_e": -0.49, "ωB97M-V_levels_eV": {"highest filled": -8.855, "lowest empty": 1.302}, "ωB97M-V_dipole_D": 5.42, "ωB97M-V_SMD_solvation_energy_kJ_per_mol": -39.2, "B3LYP-D4_zero_point_energy_kJ_per_mol": 186.9, "symmetry_number": 1, "searched": {"relaxations by the learned potential": 132, "constitutions ranked by DFT": 1, "forms that DFT began to relax": 1}, "its_clusters_with_outer_waters": [{"hydrogen_bonds_given_to_the_outer_waters": 1, "hydrogen_bonds_taken_from_them": 1, "ωB97M-V_charge_on_them_e": -0.06, "ωB97M-V_chemical_potential_less_that_with_no_outer_waters_kJ_per_mol": 12.3}, {"hydrogen_bonds_given_to_the_outer_waters": 1, "hydrogen_bonds_taken_from_them": 2, "ωB97M-V_charge_on_them_e": -0.07, "ωB97M-V_chemical_potential_less_that_with_no_outer_waters_kJ_per_mol": 14.3}, {"hydrogen_bonds_given_to_the_outer_waters": 1, "hydrogen_bonds_taken_from_them": 2, "ωB97M-V_charge_on_them_e": -0.08, "ωB97M-V_chemical_potential_less_that_with_no_outer_waters_kJ_per_mol": 11.4}]}, {"species": "[Cu(C₃H₄N₂)₃]⁺", "spin": "singlet", "coordination_number": 3, "shape": "trigonal planar", "bonds_to_the_centre": [{"donor": "ring N of C₃H₄N₂", "B3LYP-D4_lengths_Å": [2.001, 2.001, 2.005], "ωB97M-V_bond_orders": [0.18, 0.18, 0.18]}], "ωB97M-V_charges_e": {"Cu": 0.71, "C₃H₄N₂, on average": 0.1}, "the_ligands'_movable_protons_are_on": {"ring N": 3}, "most_positive_proton": {"on": "N", "ωB97M-V_charge_e": 0.372, "B3LYP-D4_bond_length_Å": 1.018}, "ωB97M-V_levels_eV": {"highest filled": -8.46, "lowest empty": 0.917}, "ωB97M-V_dipole_D": 1.42, "ωB97M-V_SMD_solvation_energy_kJ_per_mol": -195.1, "B3LYP-D4_zero_point_energy_kJ_per_mol": 574.8, "symmetry_number": 6, "searched": {"relaxations by the learned potential": 264, "constitutions ranked by DFT": 8, "forms that DFT began to relax": 9}, "B3LYP-D4_harmonic_wavenumbers_cm⁻¹": "13 20 32 34 47 49 95 97 130 167 167 171 182 233 236 613 613 614 655 656 658 684 685 686 763 765 765 852 852 853 890 892 893 931 931 932 952 953 955 1073 1074 1076 1098 1098 1100 1134 1135 1140 1190 1190 1192 1278 1280 1282 1369 1370 1370 1450 1450 1454 1525 1526 1528 1571 1571 1572 3264 3265 3266 3278 3278 3278 3288 3288 3288 3598 3599 3601", "B3LYP-D4_atoms_Å": "Cu 0.000 0.000 0.000; C -2.167 3.455 1.004; C -2.052 2.101 0.803; N -0.754 1.804 0.425; C -0.098 2.959 0.399; N -0.919 3.975 0.744; H -3.004 4.080 1.303; H -2.809 1.328 0.904; H 0.950 3.095 0.141; C 3.661 0.378 -2.028; C 2.475 0.873 -1.547; N 1.783 -0.139 -0.906; C 2.539 -1.228 -1.000; N 3.679 -0.952 -1.670; H 4.475 0.839 -2.581; H 2.076 1.882 -1.618; H 2.299 -2.212 -0.603; C -1.656 -3.817 0.565; C -0.744 -2.950 0.016; N -1.006 -1.667 0.464; C -2.059 -1.758 1.268; N -2.476 -3.040 1.353; H -1.793 -4.890 0.468; H 0.076 -3.162 -0.665; H -2.536 -0.935 1.796; H -0.654 4.956 0.800; H 4.422 -1.618 -1.872; H -3.264 -3.370 1.907", "its_clusters_with_outer_waters": [{"hydrogen_bonds_given_to_the_outer_waters": 3, "hydrogen_bonds_taken_from_them": 1, "ωB97M-V_charge_on_them_e": 0.14, "B3LYP-D4_bonds_to_the_centre_Å": {"ring N of C₃H₄N₂": [1.975, 2.003, 2.031]}, "ωB97M-V_chemical_potential_less_that_with_no_outer_waters_kJ_per_mol": -2.6}], "the_first_cluster's_B3LYP-D4_atoms_Å": "Cu 0.000 0.000 0.000; C -3.105 1.724 2.278; C -2.494 0.678 1.631; N -1.282 1.109 1.118; C -1.173 2.394 1.452; N -2.252 2.797 2.151; H -4.053 1.798 2.805; H -2.835 -0.346 1.504; H -0.334 3.043 1.210; C -0.907 -4.089 -0.534; C -0.610 -2.853 -1.065; N -0.569 -1.920 -0.046; C -0.835 -2.583 1.074; N -1.044 -3.890 0.819; H -1.031 -5.066 -0.994; H -0.431 -2.581 -2.103; H -0.870 -2.158 2.073; C 3.683 1.902 -0.333; C 2.307 1.955 -0.342; N 1.805 0.670 -0.438; C 2.861 -0.139 -0.485; N 4.006 0.568 -0.430; H 4.439 2.680 -0.273; H 1.655 2.824 -0.287; H 2.831 -1.224 -0.543; O 0.793 -0.161 3.073; H -2.409 3.751 2.524; H -1.243 -4.577 1.561; H 4.940 0.132 -0.358; H 0.297 -0.656 3.779; H 0.117 0.226 2.490; O 2.473 -3.793 -0.039; H 2.334 -3.236 0.768; H 1.665 -3.684 -0.565; O 4.851 -3.198 -1.255; H 3.965 -3.386 -0.854; H 4.657 -2.840 -2.135; O 2.291 -2.376 2.279; H 3.204 -2.045 2.445; H 1.720 -1.582 2.403; O -0.448 -1.706 4.918; H -1.342 -1.945 4.589; H 0.087 -2.518 4.768; O -1.434 -4.986 3.433; H -2.012 -4.221 3.634; H -0.538 -4.688 3.708; O 3.196 1.118 2.932; H 3.160 1.632 2.108; H 2.304 0.696 3.013; O 4.745 -1.128 2.641; H 5.213 -1.294 3.473; H 4.282 -0.261 2.765; O 6.144 -1.203 0.205; H 5.731 -1.226 1.096; H 5.713 -1.939 -0.291; O 1.067 -3.926 4.154; H 1.607 -3.439 3.479; H 1.700 -4.353 4.750; O 3.741 2.706 5.142; H 3.005 3.329 5.229; H 3.517 2.166 4.348; O -2.756 5.397 3.190; H -2.121 5.687 3.864; H -2.727 6.096 2.516; O -2.908 -2.575 3.866; H -3.710 -2.512 4.409; H -3.127 -2.122 3.036"}], "run_times": ["a search by a learned potential (OrbMol-v2, with a cheap continuum), with single points and forces by B3LYP-D4 in C-PCM water in PySCF, 3 runs (25 to 31 atoms): 355 to 913 s each on 16 vCPUs (AMD EPYC).", "relaxation of the likeliest forms by B3LYP-D4 in C-PCM water, in PySCF, 2 runs (22 to 25 atoms): 258 to 682 s each on 8 vCPUs (AMD EPYC).", "a search by a learned potential (OrbMol-v2, with a cheap continuum), with single points by B3LYP-D4 in C-PCM water in PySCF, 2 runs (3 to 9 atoms): 18 to 55 s each on 8 vCPUs (AMD EPYC).", "relaxation of the likeliest forms by B3LYP-D4 in C-PCM water, in PySCF, 2 runs (3 to 9 atoms): 17 to 33 s each on 4 vCPUs (AMD EPYC).", "vibrations by B3LYP-D4 in C-PCM water, in PySCF, 2 runs (3 to 9 atoms): 5 to 77 s each on 4 vCPUs (AMD EPYC).", "def2-TZVPD single points in PySCF, in four functionals in SMD water, and in ωB97M-V also in C-PCM and a vacuum, 5 runs (3 to 22 atoms): 11 to 915 s each on 4 vCPUs (AMD EPYC, Intel Xeon).", "vibrations by B3LYP-D4 in C-PCM water, in PySCF, 3 runs (19 to 28 atoms): 262 to 981 s each on 16 vCPUs (AMD EPYC).", "a search for forms with more bound waters by a learned potential (OrbMol-v2, with a cheap continuum), with single points by B3LYP-D4 in C-PCM water in PySCF, 2 runs (25 to 31 atoms): 69 to 114 s each on 8 vCPUs (Intel Xeon).", "a search of outer waters by a learned potential (OrbMol-v2, with a cheap continuum), 8 runs (45 to 67 atoms): 658 to 1,687 s each on 32 vCPUs (AMD EPYC, Intel Xeon).", "relaxation with outer waters by B3LYP-D4 in C-PCM water, in PySCF, 6 runs (45 to 61 atoms): 362 to 1,653 s each on 16 vCPUs (AMD EPYC, Intel Xeon).", "def2-TZVPD single points in PySCF, in three functionals in SMD water, 4 runs (55 to 64 atoms): 935 to 1,329 s each on 32 vCPUs (AMD EPYC).", "vibrations with outer waters by B3LYP-D4 in C-PCM water, in PySCF, 9 runs (45 to 67 atoms): 1,220 to 5,033 s each on 32 vCPUs (AMD EPYC, Intel Xeon).", "def2-TZVPD single points in PySCF, in three functionals in SMD water, 3 runs (45 atoms): 519 to 800 s each on 16 vCPUs (AMD EPYC, Intel Xeon).", "relaxation of the likeliest forms by B3LYP-D4 in C-PCM water, in PySCF (31 atoms): 1,330 s on 16 vCPUs (AMD EPYC).", "def2-TZVPD single points in PySCF, in four functionals in SMD water, and in ωB97M-V also in C-PCM and a vacuum (28 atoms): 1,315 s on 8 vCPUs (Intel Xeon).", "relaxation with outer waters by B3LYP-D4 in C-PCM water, in PySCF, 2 runs (64 to 67 atoms): 1,519 to 2,165 s each on 32 vCPUs (AMD EPYC).", "def2-TZVPD single points in PySCF, in three functionals in SMD water (67 atoms): 1,082 s on 60 vCPUs (Intel Xeon)."]}